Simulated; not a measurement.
{"material": "amorphous Ga₀.₉La₀.₁O₁.₂₉N₀.₁₄ on 4H-SiC", "family": "amorphous insulators on GaN and silicon carbide", "design": {"channel": "4H-SiC", "host": "Ga", "guest": "La", "share": 0.1, "nitrogen": 0.1}, "what": "one cell of amorphous Ga₀.₉La₀.₁O₁.₂₉N₀.₁₄", "formula": "Ga44La5N7O63", "method": "Quenched from the melt with the learned potential PET-MAD, which also gave the vibrations, and relaxed with its cell in r²SCAN (our DFT code). The gap with vibrations is from one snapshot, so its difference from the gap at rest is noisy. A gap is at Γ. It passes over one filled level for every 20 anions, and up to as many empty ones that are spread over fewer than ten atoms. The optical permittivity is from r²SCAN in VASP.", "check_against_measurements": {"summary": "Barriers for holes were compared with 18 photoemission values from three groups, mostly of simple oxides on GaN. A change of insulator within one group's values was 0.63 eV off, against 1.03 eV for predicting no change, but among the metal oxides alone it was hardly better than predicting no change. Barriers for electrons failed the same check (1.6 eV off, no better than no change), and oxynitrides, the interface's own dipole and the other properties are unchecked.", "properties": {"barrier for holes": {"bar": "missed, with an error in a change of 0.63 eV, where 0.5 was allowed and predicting no change gives 1.03", "least_change_taken_as_resolved": "0.65 eV"}}, "failed": {"barrier for electrons": "an error in a change of 1.63 eV, against a bar of 0.50 and 1.60 for predicting no change"}}, "known_limit": "Against 12 measured cases on GaN and SiC, ten of this method's conduction edges were within about 0.8 eV, as often high as low. MgO's was about 3 eV too low, and that of an oxide of Al and Ti 1.5 eV too high. So a change in the barrier for electrons between insulators was no better than predicting none.", "caveats": ["By our own rule, a cell is partly crystallised if its cations' strongest Bragg peak is over half a perfect crystal's. Glassy ones have 0.15 to 0.4 of it, and some lie between.", "The hybrid's gaps of these glasses can miss those of real films by about 2 eV either way. Silica's is 9.9 eV against a measured 8.9 (Afanas'ev and Stesmans, 2000), and MgO's barriers on GaN are 2.3 eV for holes and 0.1 for electrons, against a measured 1.2 and 2.8 (Supardan and colleagues, 2019)."], "quench_ps": 15.0, "partly_crystallised": false, "density_g_cm3": 5.099, "optical_permittivity_zz": 3.526, "gap_ev": {"r2scan": 2.773, "hse06": 3.743, "dielectric_dependent_pbe0": 4.772, "dielectric_dependent_pbe0_with_vibrations": 4.727}, "cations": {"Ga": {"anions_around": 4.273, "median_bond_angstrom": 1.889}, "La": {"anions_around": 7.4, "median_bond_angstrom": 2.527}}, "largest_force_left_ev_angstrom": 0.015, "structure_from_learned_potential": {"lattice_angstrom": [[11.653, 0.0, 0.0], [0.0, 11.653, 0.0], [0.0, 0.0, 11.653]], "sites_fractional": [["O", 0.1919, 0.8362, 0.1487], ["O", 0.7456, 0.4523, 0.3544], ["O", 0.999, 0.4553, 0.2778], ["O", 0.9402, 0.4339, 0.8085], ["Ga", 0.9715, 0.0114, 0.3854], ["O", 0.8195, 0.0306, 0.1103], ["Ga", 0.343, 0.0503, 0.699], ["O", 0.9965, 0.1451, 0.4644], ["Ga", 0.2649, 0.4765, 0.7638], ["N", 0.5815, 0.6891, 0.3469], ["O", 0.4052, 0.0547, 0.5523], ["O", 0.6633, 0.0422, 0.9477], ["Ga", 0.3211, 0.0928, 0.0245], ["O", 0.7312, 0.8013, 0.0064], ["Ga", 0.4203, 0.3549, 0.9405], ["O", 0.5567, 0.2851, 0.5602], ["Ga", 0.6142, 0.5206, 0.0091], ["Ga", 0.8035, 0.9459, 0.9672], ["Ga", 0.4557, 0.2013, 0.4774], ["Ga", 0.556, 0.9924, 0.5342], ["Ga", 0.8961, 0.3743, 0.6482], ["La", 0.1476, 0.325, 0.4868], ["Ga", 0.4906, 0.0375, 0.2734], ["Ga", 0.6915, 0.7557, 0.8457], ["O", 0.8887, 0.6271, 0.2461], ["Ga", 0.2053, 0.841, 0.9904], ["Ga", 0.2168, 0.9562, 0.267], ["O", 0.4305, 0.9777, 0.0171], ["Ga", 0.7924, 0.7005, 0.1252], ["O", 0.3639, 0.511, 0.9993], ["O", 0.4632, 0.0445, 0.8013], ["Ga", 0.7925, 0.1898, 0.1135], ["O", 0.6219, 0.282, 0.7852], ["O", 0.8303, 0.8214, 0.2348], ["O", 0.058, 0.9902, 0.2576], ["O", 0.3294, 0.2434, 0.4042], ["Ga", 0.8889, 0.5104, 0.388], ["Ga", 0.6255, 0.5416, 0.2914], ["N", 0.5639, 0.3609, 0.0192], ["O", 0.1283, 0.7742, 0.8716], ["O", 0.3533, 0.7794, 0.9582], ["O", 0.3517, 0.6584, 0.2375], ["Ga", 0.9888, 0.5484, 0.1429], ["Ga", 0.4144, 0.8999, 0.8683], ["N", 0.5987, 0.9356, 0.2063], ["O", 0.6789, 0.2263, 0.2128], ["O", 0.1019, 0.7656, 0.6379], ["N", 0.3819, 0.9131, 0.3057], ["O", 0.1987, 0.938, 0.4395], ["O", 0.8138, 0.0411, 0.3606], ["O", 0.406, 0.4095, 0.7917], ["Ga", 0.304, 0.5771, 0.5161], ["Ga", 0.3996, 0.6373, 0.9103], ["O", 0.9662, 0.8677, 0.4582], ["O", 0.0495, 0.3971, 0.0657], ["O", 0.7741, 0.4773, 0.6423], ["O", 0.2607, 0.4945, 0.39], ["O", 0.6486, 0.6762, 0.6224], ["N", 0.8262, 0.6831, 0.78], ["La", 0.9658, 0.8547, 0.7677], ["Ga", 0.2157, 0.466, 0.0494], ["Ga", 0.0342, 0.3205, 0.2094], ["La", 0.573, 0.4749, 0.6883], ["N", 0.5113, 0.4315, 0.2723], ["Ga", 0.5797, 0.9688, 0.0556], ["O", 0.9501, 0.4022, 0.4933], ["Ga", 0.3655, 0.4908, 0.2717], ["O", 0.0362, 0.2747, 0.6693], ["O", 0.2852, 0.385, 0.1722], ["O", 0.0114, 0.0453, 0.7096], ["O", 0.1414, 0.595, 0.1184], ["O", 0.9182, 0.2177, 0.2071], ["O", 0.2211, 0.4789, 0.6153], ["O", 0.1736, 0.4417, 0.8896], ["La", 0.7927, 0.2495, 0.3903], ["O", 0.0902, 0.7191, 0.3448], ["Ga", 0.2208, 0.7597, 0.7409], ["Ga", 0.4697, 0.7743, 0.2723], ["Ga", 0.5515, 0.6946, 0.5027], ["Ga", 0.5466, 0.3085, 0.1774], ["O", 0.4567, 0.5729, 0.553], ["O", 0.0667, 0.2049, 0.911], ["Ga", 0.3475, 0.8828, 0.4667], ["Ga", 0.1969, 0.696, 0.2284], ["O", 0.6467, 0.0488, 0.6472], ["Ga", 0.1211, 0.8013, 0.4839], ["O", 0.2437, 0.1659, 0.6963], ["Ga", 0.7545, 0.9579, 0.2434], ["O", 0.2468, 0.0907, 0.1698], ["O", 0.3263, 0.2375, 0.9749], ["O", 0.6681, 0.596, 0.1361], ["Ga", 0.692, 0.3141, 0.9194], ["Ga", 0.8582, 0.5553, 0.8734], ["O", 0.1399, 0.2505, 0.2939], ["Ga", 0.1076, 0.1611, 0.7673], ["O", 0.2807, 0.736, 0.5001], ["N", 0.8114, 0.2346, 0.6066], ["Ga", 0.9223, 0.7511, 0.3515], ["O", 0.4963, 0.849, 0.5263], ["O", 0.7249, 0.473, 0.9014], ["La", 0.0396, 0.0666, 0.0722], ["O", 0.7686, 0.9141, 0.806], ["Ga", 0.0363, 0.3575, 0.9062], ["O", 0.3139, 0.633, 0.7731], ["O", 0.4467, 0.1787, 0.2036], ["O", 0.5572, 0.6216, 0.8952], ["Ga", 0.7998, 0.6329, 0.6216], ["O", 0.5593, 0.8439, 0.8258], ["Ga", 0.9418, 0.1451, 0.6117], ["Ga", 0.6226, 0.9917, 0.7961], ["O", 0.8198, 0.2479, 0.9741], ["O", 0.8741, 0.6475, 0.4764], ["O", 0.9594, 0.9331, 0.9546], ["Ga", 0.6642, 0.2108, 0.6542], ["O", 0.3112, 0.8929, 0.7386], ["O", 0.5642, 0.094, 0.4084], ["O", 0.8952, 0.6053, 0.0248], ["O", 0.2086, 0.998, 0.9567], ["Ga", 0.2917, 0.2344, 0.2445]]}, "structure_after_r2scan": {"lattice_angstrom": [[11.973, 0.017, -0.058], [0.017, 11.512, 0.215], [-0.058, 0.215, 11.505]], "sites_fractional": [["O", 0.1918, 0.834, 0.1512], ["O", 0.7392, 0.4592, 0.3696], ["O", 0.9463, 0.4185, 0.2608], ["O", 0.9418, 0.4349, 0.8089], ["Ga", 0.971, 0.0155, 0.3795], ["O", 0.8148, 0.0231, 0.1055], ["Ga", 0.3426, 0.0569, 0.6952], ["O", 0.9945, 0.1475, 0.4607], ["Ga", 0.271, 0.4826, 0.7674], ["N", 0.572, 0.6897, 0.3432], ["O", 0.4036, 0.0561, 0.548], ["O", 0.6617, 0.0467, 0.9413], ["Ga", 0.3142, 0.0979, 0.024], ["O", 0.7352, 0.7914, 0.0063], ["Ga", 0.4199, 0.3605, 0.9473], ["O", 0.5572, 0.2888, 0.5577], ["Ga", 0.6191, 0.518, 0.0128], ["Ga", 0.7973, 0.9403, 0.966], ["Ga", 0.4617, 0.2088, 0.4697], ["Ga", 0.5508, 0.9947, 0.537], ["Ga", 0.8972, 0.3766, 0.6456], ["La", 0.1535, 0.3243, 0.4956], ["Ga", 0.4891, 0.0343, 0.2756], ["Ga", 0.6916, 0.7557, 0.8458], ["O", 0.9068, 0.6256, 0.2525], ["Ga", 0.2149, 0.8411, 0.9925], ["Ga", 0.2166, 0.9564, 0.2669], ["O", 0.4289, 0.9898, 0.0137], ["Ga", 0.7962, 0.6939, 0.1292], ["O", 0.3599, 0.5125, 0.0008], ["O", 0.4659, 0.0494, 0.7924], ["Ga", 0.7972, 0.1847, 0.1111], ["O", 0.628, 0.279, 0.7793], ["O", 0.8235, 0.8143, 0.2416], ["O", 0.0601, 0.9859, 0.2568], ["O", 0.3326, 0.2509, 0.4052], ["Ga", 0.8822, 0.5159, 0.3887], ["Ga", 0.6207, 0.5408, 0.2963], ["N", 0.5639, 0.3583, 0.0191], ["O", 0.1343, 0.7761, 0.877], ["O", 0.36, 0.783, 0.9632], ["O", 0.3451, 0.6553, 0.2335], ["Ga", 0.9845, 0.5335, 0.1435], ["Ga", 0.4207, 0.9045, 0.868], ["N", 0.5998, 0.9468, 0.2044], ["O", 0.6904, 0.2349, 0.2104], ["O", 0.1055, 0.7723, 0.6425], ["N", 0.3798, 0.912, 0.3037], ["O", 0.2027, 0.9438, 0.4389], ["O", 0.8167, 0.041, 0.3558], ["O", 0.4096, 0.4153, 0.7937], ["Ga", 0.305, 0.579, 0.5164], ["Ga", 0.4046, 0.6406, 0.9127], ["O", 0.9723, 0.8706, 0.4595], ["O", 0.0573, 0.3901, 0.0649], ["O", 0.7745, 0.4753, 0.6441], ["O", 0.261, 0.4979, 0.3893], ["O", 0.6466, 0.6736, 0.6194], ["N", 0.8218, 0.6826, 0.7792], ["La", 0.9649, 0.8457, 0.7716], ["Ga", 0.2144, 0.4662, 0.051], ["Ga", 0.0345, 0.3042, 0.2062], ["La", 0.5742, 0.4721, 0.6868], ["N", 0.5109, 0.4289, 0.2745], ["Ga", 0.5736, 0.9943, 0.0564], ["O", 0.9587, 0.4147, 0.4944], ["Ga", 0.3669, 0.4868, 0.2738], ["O", 0.0324, 0.2726, 0.669], ["O", 0.2901, 0.3846, 0.1728], ["O", 0.0097, 0.0411, 0.7125], ["O", 0.1345, 0.584, 0.1315], ["O", 0.9322, 0.191, 0.1914], ["O", 0.2241, 0.4803, 0.618], ["O", 0.1744, 0.4478, 0.8884], ["La", 0.81, 0.2579, 0.3794], ["O", 0.0923, 0.7184, 0.3531], ["Ga", 0.2231, 0.7668, 0.7445], ["Ga", 0.4541, 0.7682, 0.2717], ["Ga", 0.5476, 0.6966, 0.5016], ["Ga", 0.5499, 0.3059, 0.1814], ["O", 0.4542, 0.5733, 0.553], ["O", 0.0701, 0.2029, 0.9103], ["Ga", 0.348, 0.887, 0.469], ["Ga", 0.1913, 0.689, 0.2347], ["O", 0.6478, 0.0509, 0.6416], ["Ga", 0.1245, 0.8068, 0.4861], ["O", 0.2364, 0.1661, 0.6883], ["Ga", 0.7511, 0.9549, 0.2443], ["O", 0.245, 0.0961, 0.1721], ["O", 0.3219, 0.2447, 0.9716], ["O", 0.6784, 0.5853, 0.1422], ["Ga", 0.6879, 0.3106, 0.9185], ["Ga", 0.8549, 0.5498, 0.874], ["O", 0.1439, 0.2603, 0.302], ["Ga", 0.1068, 0.1556, 0.7667], ["O", 0.2806, 0.7394, 0.5033], ["N", 0.8147, 0.2368, 0.5987], ["Ga", 0.9277, 0.7542, 0.356], ["O", 0.4944, 0.8497, 0.5279], ["O", 0.7228, 0.4718, 0.902], ["La", 0.0343, 0.052, 0.0651], ["O", 0.7654, 0.9139, 0.8046], ["Ga", 0.0439, 0.3583, 0.9026], ["O", 0.3168, 0.64, 0.7758], ["O", 0.447, 0.1794, 0.2048], ["O", 0.5571, 0.6228, 0.9014], ["Ga", 0.7949, 0.6335, 0.6217], ["O", 0.5603, 0.8459, 0.8252], ["Ga", 0.9408, 0.1444, 0.6102], ["Ga", 0.6227, 0.9946, 0.7925], ["O", 0.8171, 0.2468, 0.969], ["O", 0.8692, 0.6528, 0.4784], ["O", 0.9501, 0.9212, 0.9544], ["Ga", 0.6706, 0.2141, 0.6454], ["O", 0.3134, 0.8987, 0.741], ["O", 0.5616, 0.0959, 0.4068], ["O", 0.8934, 0.5975, 0.0268], ["O", 0.2082, 0.0005, 0.9567], ["Ga", 0.2913, 0.2353, 0.2476]]}, "run_times": ["r²SCAN and HSE06 on the channel's crystal in our DFT code (8 atoms): 8 s on 16 vCPUs (Intel Xeon).", "melt, quench and vibrations of the glass with PET-MAD, 6 runs (119 atoms): 1,901 to 2,742 s each on 4 vCPUs (AMD EPYC).", "r²SCAN relaxation of the glass in our DFT code, 6 runs (119 atoms): 201 to 682 s each on 16 vCPUs (AMD EPYC, Intel Xeon).", "levels of the glass in our DFT code, once with HSE06 and twice with dielectric-dependent PBE0, 6 runs (119 atoms): 408 to 1,055 s each on 16 vCPUs (AMD EPYC, Intel Xeon).", "melt and quench of the insulator on the channel with PET-MAD, 10 runs (296 atoms): 1,082 to 1,491 s each on 16 vCPUs (AMD EPYC).", "r²SCAN relaxation of the stack in our DFT code, 10 runs (392 atoms): 239 to 1,221 s each on 16 vCPUs (AMD EPYC, Intel Xeon)."]}